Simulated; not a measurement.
{"formula": "La2MgNiO6", "space_group": "C2/m", "property": "relaxed structure and formation energy", "method": {"name": "r²SCAN+U (U = 2.4 eV on Ni)", "program": "dft", "known_error": "On oxides and halides with a U in our tests, it missed measured formation enthalpies by 0.03 eV per atom and volumes by 1% on average. Its competing phases and elements may have used any of our builds. Put on one zero, their energies agreed within 0.13 meV per atom in nine of ten, but about one magnetic run in fifty ended in another state."}, "notes": ["A learned potential took the relaxation's first steps, and DFT finished it. No distortion of lower symmetry was looked for, except any that an order of spins or orbitals brings, so the crystal may be unstable against one.", "The hull is built from a list of measured and predicted phases of these elements, in the same method. Most of those were relaxed by a learned potential and then loosely by DFT, which in a few left the potential's cell as it was.", "The energies of the metals with a U, and of O₂, F₂ and Cl₂, each have a shift that is fitted to measured formation enthalpies.", "A label such as O1 counts that element's sites, in the structure's order.", "The formation energy is relative to double hcp La, hcp Mg, Ni's fitted energy and O₂'s fitted energy.", "In a compound of low-spin Fe, Co or Ni without moments, the gap in r²SCAN+U can be too wide as well as too narrow."], "values": {"formation_energy_eV_per_atom": -2.829, "energy_above_hull_meV_per_atom": 0, "band_gap_eV": 1.63, "gap_is_direct": false, "least_direct_gap_eV": 1.73, "density_g_per_cm3": 6.65, "volume_Å3_per_atom": 11.4, "magnetic_order": "none", "dimensions_of_bonding": 3, "is_polar": false, "nearest_neighbours_Å": {"Ni–O": 1.87, "Mg–O": 2.02, "La–O": 2.44}, "neighbours": {"La": "11 O at 2.44 to 2.93 Å [1 more O at 3.06 Å]", "Mg": "6 O at 2.02 Å [MgO₆ octahedron]", "Ni": "6 O at 1.87 Å [NiO₆ octahedron]", "O1": "1 Ni at 1.87 Å, 1 Mg at 2.02 Å and 3 La (1 at 2.44 and 2 at 2.73 Å)", "O2": "1 Ni at 1.87 Å, 1 Mg at 2.02 Å and 4 La (2 at 2.54 to 2.55 and 2 at 2.89 to 2.93 Å)"}, "shortest_distances_of_other_pairs_Å": {"La–Ni": 3.31, "La–Mg": 3.32, "La–La": 3.82, "Mg–Ni": 3.83}, "lowest_mixture_of_other_formulas": [{"formula": "LaNiO3", "space_group": "R-3c", "share_of_atoms": 0.5, "formation_energy_eV_per_atom": -2.478, "structure_is_from": "the Materials Project"}, {"formula": "La2O2(O2)", "space_group": "C2/m", "share_of_atoms": 0.3, "formation_energy_eV_per_atom": -3.24, "structure_is_by_analogy": true}, {"formula": "MgO", "space_group": "Fm-3m", "share_of_atoms": 0.2, "formation_energy_eV_per_atom": -3.047, "structure_is_from": "the Materials Project"}], "energy_above_that_mixture_meV_per_atom": -8}, "structure": {"cell": {"a": 9.404, "b": 5.417, "c": 5.49, "beta": 125.39}, "sites": [["La", "4i", 0.2491, 0, 0.7461], ["Mg", "2a", 0, 0, 0], ["Ni", "2d", 0, 0.5, 0.5], ["O", "4i", 0.2603, 0, 0.2005], ["O", "8j", 0.032, 0.2585, 0.2935]], "relaxed_in": "r²SCAN+U (U = 2.4 eV on Ni)", "before_relaxation": {"source": "a calculated one from the Alexandria database", "space_group": "C2/m", "cell": {"a": 9.473, "b": 5.445, "c": 5.545, "beta": 125.28}, "sites": [["La", "4i", 0.2488, 0, 0.7438], ["Mg", "2a", 0, 0, 0], ["Ni", "2d", 0, 0.5, 0.5], ["O", "4i", 0.2607, 0, 0.1921], ["O", "8j", 0.0377, 0.2581, 0.2996]]}}, "notes_on_the_results": {"notes": ["Through its 11 O, La shares faces with 4 La, 3 Mg and 3 Ni, edges with 2 La, 1 Mg and 1 Ni, and corners with 10 La. Through its 6 O, Mg shares faces with 6 La, edges with 2 La, and corners with 6 Ni. Through its 6 O, Ni shares faces with 6 La, edges with 2 La, and corners with 6 Mg.", "Another structure of this formula, one from the Materials Project in space group R-3, is level with the crystal, and has nearly the same volume.", "No moments survive from a start with parallel spins.", "Occupations of the d shells' natural orbitals, out of 1 for each spin, with U = 2.4 eV on Ni: Ni, 1.00 × 3, 0.52 × 2 in both spins.", "The band gap is indirect, from Γ to the zone-boundary point k = (1, 0, 0). The least direct gap lies at the zone-boundary point k = (1, 0, 0). Here k is in the reciprocal axes of the conventional cell."]}, "run_times": {"relaxation_and_ground_state": ["The learned potential PET-OMat, first guess at the structure, which DFT may not use (10 atoms): 9 s on 4 vCPUs (Intel Xeon).", "r²SCAN+U single point, 3 runs (10 atoms): from 15 s (72 k-points, spin-polarised) to 19 s (4×4×4 k-mesh, spin-polarised) on 4 vCPUs (AMD EPYC), summing to 52 s.", "r²SCAN+U relaxation (10 atoms, 72 k-points, 6 steps): 14 s on 4 vCPUs (AMD EPYC).", "r²SCAN+U single point with band energies (10 atoms, 7×7×7 k-mesh, bands at 151 k-points): 7 s on 16 vCPUs (AMD EPYC).", "r²SCAN+U single point with band energies (10 atoms, 7×7×7 k-mesh, bands at 10 k-points): 20 s on 4 vCPUs (AMD EPYC).", "Together these used 8.2 vCPU-minutes."]}}